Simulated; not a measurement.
{"formula": "Y4RhPt3", "space_group": "Pmm2", "property": "Bader charges", "method": {"name": "r²SCAN, with Bader's analysis of the density", "program": "our DFT code", "known_error": "In our tests on over 100 crystals, our DFT code's and VASP's mean charges of an element differed by 0.01 e in the median, and by about 0.3 e at most, in perchlorates, where our DFT code's match a calculation with all the electrons."}, "notes": ["Sites are numbered by element in the order of the structure's list, and are given only where an element's atoms differ by 0.05 e or more.", "A Bader charge is not an oxidation state: in a salt it's usually smaller, and in an alloy it also counts how the atoms share the space.", "Our own script averages the atoms' charges, and gives any maximum of the density on a bond between two like atoms of a non-metal or metalloid to those atoms.", "Electrons between the atoms, as in an electride, count as an atom's unless the density has a maximum there.", "The values leave out spin–orbit coupling."], "structure": {"cell": {"a": 3.788, "b": 4.374, "c": 10.559}, "sites": [["Y", "1a", 0, 0, 0], ["Y", "1b", 0, 0.5, 0.2845], ["Y", "1c", 0.5, 0, 0.5091], ["Y", "1d", 0.5, 0.5, 0.7826], ["Rh", "1a", 0, 0, 0.7341], ["Pt", "1b", 0, 0.5, 0.5602], ["Pt", "1c", 0.5, 0, 0.2313], ["Pt", "1d", 0.5, 0.5, 0.0587]], "relaxed_in": "r²SCAN", "starting_structure": "a calculated one from the Alexandria database"}, "values": {"mean_charges_e": {"Y": 1.72, "Rh": -1.61, "Pt": -1.75}, "charges_of_unlike_sites_e": {"Y1": 1.71, "Y2": 1.75, "Y3": 1.74, "Y4": 1.66, "Pt1": -1.83, "Pt2": -1.71, "Pt3": -1.71}, "mean_basin_volumes_Å3": {"Y": 15.2, "Rh": 27.1, "Pt": 29.0}}, "ground_state": {"method": "r²SCAN", "program": "our DFT code", "energy_above_hull_meV_per_atom": 21, "magnetic_order": "none"}, "run_times": {"this_property": ["Our DFT code, r²SCAN single point with Bader charges (8 atoms, 528 k-points): 44 s on 4 vCPUs (AMD EPYC)."]}}